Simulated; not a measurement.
{"series": "Core levels after adsorption of butyl compounds, BuX, on bare TiN(100)", "what_changes": "the head group X", "about": "These values are gathered from the members' own records, and the series may have further members that aren't given here. A pair of members is compared in the methods that have both. The methods disagree on it if two put it in opposite orders, each by more than any stated margin, and it's otherwise too close to tell if one is within that margin. Signs are counted likewise. A percentage is null where the mean size is within the margin. Agreement between methods doesn't show that they're right.", "quantities": [{"quantity": "shift of the named atom's line from the free molecule's, in eV", "methods_and_checks": ["Plane-wave PAW DFT in VASP 6.6.1, as the difference of total energies with and without a core hole, corrected on a surface for the hole's periodic images. Each functional takes the same structure, which r²SCAN+rVV10 in our DFT code relaxed, mostly from a learned potential's proposal. Each element's binding energies are tied to one measured line, so the functionals' agreement on their size shows little, and it's their changes between members that test them. The runs have a frozen core, and on our test molecules r²SCAN's 2p shifts of Al, Si, P and S were on average 6 to 7% larger than all-electron PySCF's, by up to 0.6 eV, and some metals' were off by as large a share or more. A small shift whose initial- and final-state parts nearly cancel can be off by a larger one. A member with unlike atoms of an element gives the sort that its note names. Unless the quantity names an element, that atom can be of another element from one member to the next, as the one that binds comes first. Outside metals each face has its own zero, its vacuum level, so a change of binding energy between faces includes that of their potentials, and spectra wouldn't show it as it stands. Members can differ in their site and coverage, and their own records have the known errors."], "members": [{"member": "BuNH2", "note": "1s of N in BuNH2, bonded to 2 H and C, and to Ti of the surface; counted from free BuNH2's N bonded to 2 H and C; its own record has a doubt; its sort is unchecked against measurements. With a hole in every cell the work function is under 2 eV, so the species probably draws too many electrons.", "r²SCAN": -1.23, "RPBE": -1.37, "PBEsol": -1.2}, {"member": "BuOH", "note": "1s of O in BuOH, bonded to H and C, and to Ti of the surface; counted from free BuOH's O bonded to H and C; its own record has a doubt; its sort is unchecked against measurements. With a hole in every cell the work function is under 2 eV, so the species probably draws too many electrons.", "r²SCAN": -1.63, "RPBE": -1.81, "PBEsol": -1.64}, {"member": "BuSH", "note": "2p3/2 of S in BuSH, bonded to H and C, and to Ti of the surface; counted from free BuSH's S bonded to H and C; its sort is unchecked against measurements", "r²SCAN": -1.94, "RPBE": -2.11, "PBEsol": -1.87}], "agreement": {"margin": 0.1, "all methods": {"on_each_member's_sign": {"agree": 3, "disagree": 0}, "on_each_pair's_order": {"agree": 3, "disagree": 0}}, "RPBE against r²SCAN": {"on_each_member's_sign": {"agree": 3, "disagree": 0}, "on_each_pair's_order": {"agree": 3, "disagree": 0}, "mean_difference": -0.163, "mean_absolute_difference_as_percent_of_the_mean_size": 10.2, "mean_absolute_difference_in_changes_between_members_as_percent_of_their_mean_size": 5.6}, "PBEsol against r²SCAN": {"on_each_member's_sign": {"agree": 3, "disagree": 0}, "on_each_pair's_order": {"agree": 3, "disagree": 0}, "mean_difference": 0.03, "mean_absolute_difference_as_percent_of_the_mean_size": 2.3, "mean_absolute_difference_in_changes_between_members_as_percent_of_their_mean_size": 11.3}}}, {"quantity": "C 1s binding energy from the Fermi level, in eV", "methods_and_checks": ["Plane-wave PAW DFT in VASP 6.6.1, as the difference of total energies with and without a core hole, corrected on a surface for the hole's periodic images. Each functional takes the same structure, which r²SCAN+rVV10 in our DFT code relaxed, mostly from a learned potential's proposal. Each element's binding energies are tied to one measured line, so the functionals' agreement on their size shows little, and it's their changes between members that test them. The runs have a frozen core, and on our test molecules r²SCAN's 2p shifts of Al, Si, P and S were on average 6 to 7% larger than all-electron PySCF's, by up to 0.6 eV, and some metals' were off by as large a share or more. A small shift whose initial- and final-state parts nearly cancel can be off by a larger one. A member with unlike atoms of an element gives the sort that its note names. Unless the quantity names an element, that atom can be of another element from one member to the next, as the one that binds comes first. Outside metals each face has its own zero, its vacuum level, so a change of binding energy between faces includes that of their potentials, and spectra wouldn't show it as it stands. Members can differ in their site and coverage, and their own records have the known errors."], "members": [{"member": "BuNH2", "note": "1s of C in BuNH2, bonded to 2 H, N and C; its own record has a doubt; its sort is unchecked against measurements. With a hole in every cell the work function is under 2 eV, so the species probably draws too many electrons.", "r²SCAN": 287.46, "RPBE": 287.29, "PBEsol": 287.29}, {"member": "BuOH", "note": "1s of C in BuOH, bonded to 2 H, O and C; its own record has a doubt; its sort is unchecked against measurements. With a hole in every cell the work function is under 2 eV, so the species probably draws too many electrons.", "r²SCAN": 287.99, "RPBE": 287.79, "PBEsol": 287.76}, {"member": "BuSH", "note": "1s of C in BuSH, bonded to 2 H, C and S; its own record has a doubt; its sort is unchecked against measurements. With a hole in every cell the work function is under 2 eV, so the species probably draws too many electrons.", "r²SCAN": 286.51, "RPBE": 286.38, "PBEsol": 286.39}], "agreement": {"margin": 0.1, "all methods": {"on_each_member's_sign": {"agree": 3, "disagree": 0}, "on_each_pair's_order": {"agree": 3, "disagree": 0}}, "RPBE against r²SCAN": {"on_each_member's_sign": {"agree": 3, "disagree": 0}, "on_each_pair's_order": {"agree": 3, "disagree": 0}, "mean_difference": -0.167, "mean_absolute_difference_as_percent_of_the_mean_size": 0.1, "mean_absolute_difference_in_changes_between_members_as_percent_of_their_mean_size": 4.7}, "PBEsol against r²SCAN": {"on_each_member's_sign": {"agree": 3, "disagree": 0}, "on_each_pair's_order": {"agree": 3, "disagree": 0}, "mean_difference": -0.173, "mean_absolute_difference_as_percent_of_the_mean_size": 0.1, "mean_absolute_difference_in_changes_between_members_as_percent_of_their_mean_size": 7.4}}}, {"quantity": "shift from the substrate's own line, of a surface atom that the species has changed, in eV", "methods_and_checks": ["Plane-wave PAW DFT in VASP 6.6.1, as the difference of total energies with and without a core hole, corrected on a surface for the hole's periodic images. Each functional takes the same structure, which r²SCAN+rVV10 in our DFT code relaxed, mostly from a learned potential's proposal. Each element's binding energies are tied to one measured line, so the functionals' agreement on their size shows little, and it's their changes between members that test them. The runs have a frozen core, and on our test molecules r²SCAN's 2p shifts of Al, Si, P and S were on average 6 to 7% larger than all-electron PySCF's, by up to 0.6 eV, and some metals' were off by as large a share or more. A small shift whose initial- and final-state parts nearly cancel can be off by a larger one. A member with unlike atoms of an element gives the sort that its note names. Unless the quantity names an element, that atom can be of another element from one member to the next, as the one that binds comes first. Outside metals each face has its own zero, its vacuum level, so a change of binding energy between faces includes that of their potentials, and spectra wouldn't show it as it stands. Members can differ in their site and coverage, and their own records have the known errors."], "members": [{"member": "BuNH2", "note": "2p3/2 of surface Ti bonded to 5 N, and to N of the species; its sort is unchecked against measurements", "r²SCAN": 0.16, "RPBE": 0.12, "PBEsol": 0.12}, {"member": "BuOH", "note": "2p3/2 of surface Ti bonded to 5 N, and to O of the species; its sort is unchecked against measurements", "r²SCAN": 0.16, "RPBE": 0.12, "PBEsol": 0.13}, {"member": "BuSH", "note": "2p3/2 of surface Ti bonded to 5 N, and to S of the species; its sort is unchecked against measurements", "r²SCAN": 0.08, "RPBE": 0.05, "PBEsol": 0.06}], "agreement": {"margin": 0.1, "all methods": {"on_each_member's_sign": {"agree": 2, "disagree": 0, "too_close_to_tell": 1}, "on_each_pair's_order": {"agree": 0, "disagree": 0, "too_close_to_tell": 3}}, "RPBE against r²SCAN": {"on_each_member's_sign": {"agree": 2, "disagree": 0, "too_close_to_tell": 1}, "on_each_pair's_order": {"agree": 0, "disagree": 0, "too_close_to_tell": 3}, "mean_difference": -0.0367, "mean_absolute_difference_as_percent_of_the_mean_size": 27.5, "mean_absolute_difference_in_changes_between_members_as_percent_of_their_mean_size": null}, "PBEsol against r²SCAN": {"on_each_member's_sign": {"agree": 2, "disagree": 0, "too_close_to_tell": 1}, "on_each_pair's_order": {"agree": 0, "disagree": 0, "too_close_to_tell": 3}, "mean_difference": -0.03, "mean_absolute_difference_as_percent_of_the_mean_size": 22.5, "mean_absolute_difference_in_changes_between_members_as_percent_of_their_mean_size": null}}}]}